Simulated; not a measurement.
{"formula": "Li5TaO5", "space_group": "C2/m", "property": "band gap", "method": {"name": "HSE06, without phonons or spin–orbit coupling, but for the values that name the coupling", "program": "dft", "known_error": "In our tests on 35 oxides of early transition metals to which it gave over 4 eV, HSE06's gap was always wider than the measured one, mostly an edge of absorption, by 1.0 eV on average."}, "notes": ["HSE06's band edges were sought on its k-mesh, at points where the ground state's bands lie at or near their edges, and where its own levels pointed to a narrower gap. So a place that symmetry doesn't fix is usually taken from those bands, and is only rough.", "The change that spin–orbit coupling makes to the gap is from HSE06 made self-consistent with it.", "Coordinates of k are in the reciprocal axes of the conventional cell."], "caution": "The crystal's structure or ground state is in some doubt; see the notes after the results.", "structure": {"cell": {"a": 9.709, "b": 3.993, "c": 5.794, "beta": 108.63}, "sites": [["Li", "2a", 0, 0, 0], ["Li", "4i", 0.2857, 0, 0.1534], ["Li", "4i", 0.308, 0, 0.6393], ["Ta", "2c", 0, 0, 0.5], ["O", "2d", 0, 0.5, 0.5], ["O", "4i", 0.1459, 0, 0.3265], ["O", "4i", 0.1568, 0, 0.8177]], "relaxed_in": "r²SCAN", "starting_structure": "a calculated one from the Materials Project"}, "values": {"band_gap_eV": 5.4, "gap_type": "indirect", "valence_top_at": "near k = (0, 0.56, 0)", "conduction_bottom_at": "Γ", "least_direct_gap_eV": 5.52, "least_direct_gap_at": "Γ", "band_gap_with_spin_orbit_eV": 5.36, "least_direct_gap_with_spin_orbit_eV": 5.43}, "ground_state": {"method": "r²SCAN", "program": "dft", "energy_above_hull_meV_per_atom": 4, "band_gap_eV": 4.33, "band_gap_with_spin_orbit_eV": 4.27, "magnetic_order": "none"}, "notes_on_the_results": {"notes": ["The remaining notes are on the crystal's structure and ground state.", "Learned potentials relaxed some other structures of this formula and put them higher, and DFT didn't calculate them, so one may still be lower."]}, "run_times": {"this_property": ["HSE06 single point with band energies, 2 runs (11 atoms): 8 s (36 k-points, bands at 1 k-point) and 18 s (50 k-points, bands at 5 k-points) on 16 vCPUs (AMD EPYC).", "HSE06+SOC single point with band energies (11 atoms, 36 k-points, bands at 1 k-point): 33 s on 16 vCPUs (AMD EPYC).", "Together these used 16 vCPU-minutes."]}}